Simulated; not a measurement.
{"formula": "BiInMoO6", "space_group": "P-31c", "property": "spin–orbit splittings at the band edges", "method": {"name": "r²SCAN with spin–orbit coupling", "program": "dft", "known_error": "In our tests on 11 semiconductors with no atom heavier than tellurium, r²SCAN's split-off energies were typically 5% under the measured ones (in Carrier and Wei, arXiv:cond-mat/0403409), while its gaps are usually too narrow, and its spin splittings have had only one test against measurement (Sakano et al., arXiv:1205.3005)."}, "notes": ["The bands, and so the gap, were made self-consistent with spin–orbit coupling, with no atom moved.", "The crystal has an inversion, which with time reversal keeps every level twofold, so no band's spins are split."], "values": {"r²SCAN_gap_without_the_coupling_eV": 1.01, "r²SCAN_gap_with_the_coupling_eV": 0.92, "valence_top_at": "Γ", "conduction_bottom_at": "M", "valence_spin_splitting_meV": 0, "valence_spin_splitting_coefficient_α_eV_Å": 0, "conduction_spin_splitting_meV": 0, "conduction_spin_splitting_coefficient_α_eV_Å": 0}, "structure": {"cell": {"a": 5.397, "c": 9.667}, "sites": [["Bi", "2b", 0, 0, 0], ["In", "2c", "1/3", "2/3", 0.25], ["Mo", "2d", "2/3", "1/3", 0.25], ["O", "12i", 0.0316, 0.3798, 0.6376]], "relaxed_in": "r²SCAN", "starting_structure": "a calculated one from the Alexandria database"}, "ground_state": {"method": "r²SCAN", "program": "dft", "energy_above_hull_meV_per_atom": 134, "magnetic_order": "none"}, "notes_on_the_results": {"notes": ["Without the coupling, neither edge is a threefold level that lies clear of the other bands, so no split-off energy is given.", "The remaining notes are on the crystal's structure and ground state.", "At its size, the gap in r²SCAN is typically 20 to 40% too narrow, by our tests, and can be under half the real one."]}, "run_times": {"this_property": ["r²SCAN+SOC single point with band energies (18 atoms, 48 k-points, with a search for the band edges over many further k-points): 15 s on 16 vCPUs (AMD EPYC)."]}}